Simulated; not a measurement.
{"formula": "C3H8NO6PZn", "space_group": "P2_1/c", "property": "effective masses", "method": {"name": "r²SCAN+rVV10 without spin–orbit coupling or phonons, as the bare bands' conductivity masses, averaged over each edge's carriers at 300 K", "program": "The DFT code and BoltzTraP2 26.3.1", "known_error": "We have no test on bands as narrow as its holes', whose masses depend strongly on the functional, and whose real carriers often hop as small polarons, while in our tests the electrons' masses of 12 semiconductors were 8% off HSE06's."}, "notes": ["A carrier's mass is the harmonic mean over directions.", "The distance to the next band is the least at one k-point, among the states within 0.1 eV of the edge.", "A density-of-states mass gives the effective density of states at 300 K, and can lie under the conductivity mass where a band isn't parabolic.", "Values are capped at 50 mₑ. A heavier mass is only rough, and the interpolation's noise can make it far too light.", "Coordinates of k are in the reciprocal axes of the conventional cell.", "The remaining notes are on the crystal's structure and ground state.", "The gap in r²SCAN+rVV10 is typically 20 to 30% too narrow, by our tests."], "structure": {"cell": {"a": 9.252, "b": 5.082, "c": 15.151, "beta": 93.9}, "sites": [["N", "4e", 0.2058, 0.1831, 0.318], ["H", "4e", 0.0664, 0.2017, 0.0173], ["H", "4e", 0.0901, 0.0006, 0.8659], ["H", "4e", 0.1609, 0.0158, 0.4831], ["H", "4e", 0.1787, 0.2495, 0.2544], ["H", "4e", 0.207, -0.0188, 0.3174], ["H", "4e", 0.2481, 0.1743, 0.9929], ["H", "4e", 0.3091, 0.2439, 0.3375], ["H", "4e", 0.4627, 0.7336, 0.5101], ["Zn", "4e", 0.3441, 0.6578, 0.1682], ["C", "4e", 0.047, 0.6608, 0.1488], ["C", "4e", 0.0985, 0.2121, 0.8777], ["C", "4e", 0.1463, 0.2272, 0.4734], ["P", "4e", 0.4742, 0.659, 0.3667], ["O", "4e", 0.0488, 0.0574, 0.6854], ["O", "4e", 0.1569, 0.7074, 0.6275], ["O", "4e", 0.3515, 0.7057, 0.2963], ["O", "4e", 0.384, 0.2112, 0.6529], ["O", "4e", 0.4115, 0.7224, 0.9526], ["O", "4e", 0.5014, 0.6398, 0.6173]], "relaxed_in": "r²SCAN+rVV10", "starting_structure": "a measured one from the Crystallography Open Database"}, "values": {"electron_mass_mₑ": 0.96, "electron_masses_by_direction_mₑ": {"along b": 0.66, "along c": 0.7, "normal to the bc plane": 5.1}, "electron_density_of_states_mass_mₑ": 1.2, "effective_density_of_conduction_states_at_300_K_per_cm3": 3.3e+19, "conduction_bottom_at": "Γ", "distance_to_the_next_conduction_band_eV": 0.28, "hole_mass_mₑ": 26, "hole_masses_by_direction_mₑ": {"along b": 11, "at 5° from the normal to the ab plane": "over 50", "at 5° from a": "over 50"}, "hole_density_of_states_mass_mₑ": 18, "effective_density_of_valence_states_at_300_K_per_cm3": 1.9e+21, "valence_top_at": "near k = (0.48, 0.42, 0.07)", "distance_to_the_next_valence_band_eV": 0.0}, "ground_state": {"method": "r²SCAN+rVV10", "program": "dft", "energy_above_hull_meV_per_atom": 78, "magnetic_order": "none"}, "notes_on_the_results": {"notes": ["Holes, whose edge lies at a point near k = (0.48, 0.42, 0.07): 11.1 mₑ along b, 61 at 5° from the normal to the ab plane and 120 at 5° from a, with a harmonic mean of 26.2. Their density-of-states mass, with all bands and valleys, is 17.6 mₑ. At the edge's own wavevector, the next band lies 0.03 eV lower. Among the states within 0.1 eV of the edge, that vertical distance falls to zero."]}, "run_times": {"this_property": ["r²SCAN+rVV10 single point with band energies, 7 runs (80 atoms, 16 k-points): from 6 s (bands at 1 k-point) to 1.8 min (bands at 320 k-points) on 16 vCPUs (AMD EPYC), summing to 5.9 min.", "BoltzTraP2, band interpolation and Boltzmann transport (80 atoms, 14 bands, 469 irreducible k-points): 21 s on 4 vCPUs (AMD EPYC).", "Together these used 96 vCPU-minutes."]}}